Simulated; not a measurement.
{"property": "adsorption energy", "adsorbate": "pyridine", "adsorbate_name": "pyridine", "adsorbate_formula": "C5H5N", "surface": "a free monolayer of WS₂", "series": ["Adsorption of pyridine on layered materials, changing the material"], "definition": "The energy of the slab with one adsorbate, less those of the relaxed clean slab and the free adsorbate, so that a negative one means binding. It has no zero-point, thermal or spin–orbit term.", "method": "Plane-wave PAW DFT in our DFT code, with a dipole correction and Gaussian smearing of 0.01 eV, extrapolated to none. r²SCAN+rVV10 relaxed the slabs at a cutoff of 570 eV with a shifted 2×2 mesh. rev-vdW-DF2, RPBE-D3, HSE06-D3 and ωB97M-V are self-consistent single points on those structures, at 510 eV (570 for ωB97M-V). D3 is the dftd3 library's, with zero damping for RPBE and Becke–Johnson damping for HSE06. VASP 6.6.1 repeated the main single points at 600 eV, from two starts of the spins and with a free moment. The free adsorbate is in a box, at Γ, relaxed from a conformer that the learned potential OrbMol chose. Our DFT code's cutoffs are the middle of a smooth edge, and its single points have its search for lower electronic states. The slab's runs have no spin, and that with the adsorbate was tested for a magnetic state.", "slab": "The sheet has the bulk crystal's lattice, and one atom is held so that it can't drift. Its cell has 32 S and 16 W, and one adsorbate on one side, which is 0.72 per nm².", "search": "The learned potential PET-MAD with D3 and another learned potential proposed poses from 240 starts and 48 further moves. DFT took a few steps in 10 trials, and went on to relax 3. The search was for the whole molecule, and didn't look for its reactions, whose products may lie much lower. Starts were put in contact, so a barrier may lie between the gas and a structure here.", "known_errors": "Against 9 measured energies of hydrocarbons, N₂ and CO on graphite or graphene, r²SCAN+rVV10 passed our check. It missed them by 0.01 eV on average (3% of their mean), and changes between like cases by 0.02 eV (7%). The other methods' errors in the energies were 6% in rev-vdW-DF2 and 6% in RPBE-D3. No other layered crystal was checked, so this case counts as unchecked. In 76 adsorptions of molecules on silicon and, less often, its oxide and nitride, mostly weak ones, the mean differences from our values corrected to CCSD(T) were 8% (0.05 eV) for r²SCAN+rVV10, 10% for rev-vdW-DF2, 12% for ωB97M-V, 15% for RPBE-D3 and 17% for HSE06-D3. In 70 random cases, two searches that were at least as thorough as this one differed by over 0.05 eV in five (by up to 1.2 eV, or about 50%), and in a sixth only one of them found a minimum with the molecule whole. So a lower structure is missed in a few per cent or more. In 25 cases, 1.3 to 2 times the area moved the energy by 0.02 eV on average (1%), and 0.19 at most. In 27 cases on nine crystalline faces, a slab half as thick again moved it by 0.01 eV on average (1%) and 0.08 at most, but on rutile TiO₂(110) the thickness moved it by up to 0.3 eV (12%).", "adsorption_energy_eV": {"r²SCAN+rVV10": -0.47, "rev-vdW-DF2": -0.44, "RPBE-D3": -0.52, "HSE06-D3": -0.68, "ωB97M-V": -0.58, "r²SCAN+rVV10 in VASP": -0.48}, "agreement": "The 5 functionals agree on the sign. They span 0.24 eV, or 51% of r²SCAN+rVV10's value.", "in_r²SCAN+rVV10": {"geometry": {"about": "A bond here is a distance within 0.4 Å of the sum of two covalent radii, or 0.3 Å with H.", "binding": "No atom of it is within bonding distance of the surface, and it has no ordinary hydrogen bond.", "pair_that_comes_nearest_to_a_bond_ang": {"adsorbate C to surface S": 3.39}, "height_of_its_lowest_N_over_the_outermost_S_ang": 3.06, "largest_move_in_the_slab_but_for_H_ang": {"S": 0.01}, "shortest_distance_to_its_periodic_images_ang": 8.38}, "parts_of_the_energy_eV": {"straining_the_slab": 0.0, "straining_the_adsorbate": 0.0, "joining_the_two_in_those_shapes": -0.47}, "rVV10's_term_within_the_whole_eV": -0.33, "bader_charges_e": {"net_on_the_adsorbate's_atoms": 0.02}, "dipole_of_the_free_adsorbate_debye": 2.27, "shift_of_the_vacuum_level_on_adsorption_eV": -0.13, "structure": {"about": "In Å, from the slab's nearest atom, with z along the outward normal.", "cell_ang": [[12.682, 0.0, 0.0], [-6.341, 10.983, 0.0], [0.0, 0.0, 24.0]], "adsorbate": ["C -1.20 0.70 3.25", "C -1.18 -0.69 3.21", "C 0.05 -1.33 3.12", "N 1.22 -0.69 3.07", "C 1.19 0.64 3.12", "C 0.01 1.38 3.21", "H -2.13 1.24 3.31", "H -2.10 -1.26 3.23", "H 0.10 -2.42 3.07", "H 2.15 1.15 3.07", "H 0.05 2.46 3.23"], "nearest_atoms_of_the_slab": ["S 0.00 0.00 0.00", "S 1.58 -2.74 0.02", "S 3.17 0.00 0.02", "S 1.58 2.74 0.01", "S -1.58 -2.75 0.01", "S -3.17 0.00 0.01", "S -1.59 2.74 0.01", "S 4.75 2.75 0.01", "S 0.00 -5.49 0.02", "S 0.00 5.49 0.02"]}}, "orbital_levels_from_the_vacuum_eV": {"about": "A thin slab's edges differ from a thick crystal's, and may be those of either face. An empty level within 1.2 eV of the vacuum is left out.", "r²SCAN+rVV10": {"clean_slab_over_the_whole_zone": {"highest_filled": -5.95, "lowest_empty": -3.98}, "free_adsorbate": {"highest_filled": -6.22, "lowest_empty": -1.66}, "clean_slab_on_the_mesh": {"highest_filled": -6.01, "lowest_empty": -3.9}, "with_the_adsorbate_on_the_mesh": {"highest_filled": -5.87, "lowest_empty": -3.77, "shares_of_those_on_the_adsorbate": [0.01, 0.0]}}, "HSE06": {"clean_slab_over_the_whole_zone": {"highest_filled": -6.12, "lowest_empty": -3.79}, "free_adsorbate": {"highest_filled": -7.09, "lowest_empty": -1.31}, "clean_slab_on_the_mesh": {"highest_filled": -6.19, "lowest_empty": -3.69}, "with_the_adsorbate_on_the_mesh": {"highest_filled": -6.07, "lowest_empty": -3.58, "shares_of_those_on_the_adsorbate": [0.0, 0.0]}}}, "runs_below": "They are those on the slab with its adsorbate, and any that ran out of memory. The references' had like inputs, and are left out with their warnings. The first steps were stopped after six on purpose, which our DFT code can call a failure.", "run_times": ["relaxations with a learned potential, and not DFT (59 atoms): 21 s on one shared H100.", "search for poses with the learned potential PET-MAD-S 1.6.0 and D3 (59 atoms): 938 s on 16 vCPUs (AMD EPYC).", "r²SCAN+rVV10 first steps from several poses in our DFT code, 3 runs (59 atoms): 234 to 735 s each on 8 vCPUs (AMD EPYC).", "r²SCAN+rVV10 relaxation in our DFT code, 3 runs (59 atoms): 59 to 494 s each on 8 vCPUs (AMD EPYC).", "r²SCAN+rVV10 single point in our DFT code, 2 runs (59 atoms): 514 to 585 s each on 8 vCPUs (AMD EPYC).", "rev-vdW-DF2 and RPBE single points in our DFT code (59 atoms): 76 s on 8 vCPUs (AMD EPYC).", "HSE06 single point in our DFT code (59 atoms): 21 s on one H200.", "ωB97M-V single point in our DFT code (59 atoms): 45 s on one H200."]}